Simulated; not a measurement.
{"material": "amorphous In₅₁Sn₄₉ oxide", "family": "amorphous oxide semiconductors", "design": {"base": "Sn", "second": "In", "second_percent": 51, "third": null, "third_percent": 0, "fourth": null, "fourth_percent": 0}, "nominal_atomic_percent": {"In": 18.58, "O": 63.57, "Sn": 17.85}, "method": "One cell of this glass, which learned potentials quenched from the melt and DFT then relaxed. One cell's values scatter about the glass's. Springs kept the hot anions from pairing. So fast a quench leaves more disorder than a real glass has, and the composition may really crystallise or unmix. VASP then calculated the cells in r²SCAN+rVV10 at one k-point, without spin. A cell counts as relaxed if no force is over 0.15 eV/Å. A learned potential proposes how the ions follow a strain or a field, and directions in which it slides are pinned. That can leave one cell's modulus a fifth too high. The moduli are Voigt's averages, an upper bound. Neighbours are counted within 1.32 times the cation's usual distance to its three nearest anions, and their means are over the cations. The mean bond length averages each kind of bond's median. The formation energy is from the elements' crystals and molecules, whose runs had their own cutoff and k-meshes, with no correction. The electrons' responses are plain r²SCAN's. ε∞ is from our DFT code, by perturbation theory on a 3×3×3 mesh, with the cells as VASP had relaxed them. The ions' part of κ is VASP's, with Born charges from a finite field at one k-point. The spectrum is VASP's, of independent electrons on a 3×3×3 mesh, with the empty bands raised by HSE06's shift. Tauc's line is fitted where α is 30,000 to 200,000 per cm, and no gap is given where it ends well below the cells' lowest transitions. The index is at 633 nm, from our DFT code's ε∞, with that spectrum's dispersion.", "check_against_measurements": {"summary": "Against measurements on dense films and bulk glasses of oxides and oxynitrides, this method's mean error, and its root-mean-square error in a change, were: density 1% low and 5% (45 cases); Young's modulus 18% low and 21% (29 cases); index 1% high and 3% (34 cases); dielectric constant κ 3% low and 37% (76 cases); Tauc gap 13% low and 23% (31 cases, and 1 with no value). Over amorphous materials of all sorts, they were 1% high and 2% for 50 bond lengths, and 1% high and 13% for 53 coordination numbers. No formation energy or thermal conductivity was compared. Those cases had ε∞ from VASP's finite field at one k-point, so the index and κ with our DFT code's ε∞ haven't been compared with measurements.", "properties": {"density": {"bar": "met", "least_change_taken_as_resolved": "12%"}, "Young's modulus": {"bar": "missed, with an error in a change of 21% (23% among films), against a bar of 11% and 64% for predicting no change", "least_change_taken_as_resolved": "26%"}, "refractive index": {"bar": "missed, with an error in a change of 4.1% among films, against a bar of 3.5% and 19% for predicting no change", "least_change_taken_as_resolved": "7%"}, "dielectric constant κ": {"bar": "missed, with an error in a change of 37% (45% among films), against a bar of 15% and 90% for predicting no change", "least_change_taken_as_resolved": "57%"}, "mean bond length": {"bar": "missed, with an error in a change of 2.7% among films, against a bar of 2% and 22% for predicting no change", "least_change_taken_as_resolved": "4%"}, "mean coordination number": {"bar": "missed, with an error in a change of 13% (15% among films), against a bar of 10% and 69% for predicting no change", "least_change_taken_as_resolved": "17%"}}}, "atoms_in_the_cell": {"In": 18, "O": 61, "Sn": 17}, "density_g_per_cm3": 6.867, "youngs_modulus_gpa": 138.09, "mean_coordination": 5.771, "mean_bond_length_angstrom": 2.11, "formation_energy_ev_per_atom": -1.777, "static_dielectric_constant": 16.353, "refractive_index": 2.201, "bulk_modulus_gpa": 125.385, "shear_modulus_gpa": 52.448, "electronic_dielectric_constant": 4.511, "hse06_gap_between_levels_at_gamma_ev": 2.003, "failures": [], "structure_from_the_learned_potential": {"cubic_cell_side_angstrom": 10.711, "positions_angstrom": {"In": [[8.013, 1.346, 0.749], [9.855, 5.851, 4.902], [0.821, 2.747, 6.409], [6.1, 2.209, 6.837], [9.864, 7.59, 9.947], [0.952, 8.804, 6.553], [5.491, 0.264, 4.306], [7.738, 8.19, 5.014], [5.31, 6.234, 2.931], [3.738, 3.136, 4.38], [10.016, 9.34, 3.025], [5.58, 3.461, 10.288], [7.812, 5.37, 0.807], [1.693, 0.425, 4.182], [7.022, 8.945, 1.197], [2.532, 6.086, 4.656], [9.033, 3.859, 8.627], [4.653, 8.108, 6.089]], "O": [[1.502, 0.752, 6.257], [8.36, 5.878, 9.341], [7.852, 3.388, 10.407], [1.013, 9.053, 1.717], [9.791, 1.914, 7.576], [6.277, 8.39, 7.693], [2.526, 4.055, 6.027], [8.046, 4.543, 4.426], [8.211, 0.528, 9.561], [4.813, 0.111, 8.393], [8.699, 2.523, 2.337], [5.729, 9.659, 10.38], [1.608, 6.428, 0.126], [9.93, 9.989, 7.131], [1.499, 6.841, 2.994], [6.928, 7.039, 1.833], [0.32, 4.308, 9.245], [5.89, 10.294, 2.346], [7.631, 3.635, 7.144], [4.024, 7.135, 1.445], [3.301, 9.707, 0.774], [6.14, 6.675, 4.855], [10.163, 1.987, 4.845], [1.841, 2.469, 3.891], [0.797, 3.641, 1.207], [7.838, 8.377, 9.824], [6.046, 9.363, 5.303], [4.902, 3.114, 8.316], [8.651, 10.151, 1.553], [10.562, 9.605, 10.125], [2.188, 2.358, 8.268], [0.915, 6.704, 5.898], [3.717, 4.938, 3.397], [5.351, 3.941, 5.648], [4.276, 7.468, 9.264], [0.426, 7.489, 8.323], [8.704, 10.045, 4.575], [9.669, 6.378, 0.96], [3.573, 6.424, 6.426], [2.711, 1.507, 0.678], [0.934, 9.271, 4.485], [5.133, 2.081, 3.148], [0.263, 1.511, 10.253], [4.299, 1.365, 5.856], [3.806, 7.8, 4.051], [10.699, 4.658, 3.396], [5.848, 5.701, 7.597], [9.237, 7.502, 3.72], [3.037, 9.297, 6.93], [8.447, 6.641, 6.329], [5.864, 1.638, 0.476], [2.205, 10.417, 9.181], [0.394, 0.742, 2.37], [2.748, 5.228, 8.646], [6.393, 4.384, 2.071], [3.423, 10.514, 3.204], [7.285, 0.498, 7.113], [3.514, 4.025, 0.106], [5.721, 5.598, 10.367], [7.158, 1.702, 4.876], [10.411, 4.526, 6.694]], "Sn": [[10.099, 0.345, 8.829], [1.772, 3.048, 10.16], [6.808, 10.056, 8.7], [3.541, 6.041, 10.514], [7.019, 5.224, 6.017], [3.875, 9.359, 9.546], [8.901, 0.79, 5.881], [0.979, 5.679, 7.777], [0.659, 5.625, 1.679], [7.088, 3.109, 3.43], [6.584, 6.886, 9.003], [2.777, 8.423, 2.47], [1.283, 10.675, 0.527], [4.415, 0.706, 1.536], [0.009, 2.674, 2.922], [3.093, 0.666, 7.451], [4.091, 4.664, 7.25]]}}, "structure_relaxed_by_dft": {"cubic_cell_side_angstrom": 10.696, "positions_angstrom": {"In": [[8.022, 1.357, 0.736], [9.843, 5.846, 4.902], [0.812, 2.749, 6.408], [6.083, 2.201, 6.84], [9.866, 7.579, 9.947], [0.947, 8.79, 6.54], [5.468, 0.258, 4.3], [7.728, 8.187, 5.028], [5.316, 6.233, 2.922], [3.733, 3.132, 4.367], [10.003, 9.322, 3.02], [5.564, 3.457, 10.295], [7.81, 5.348, 0.806], [1.689, 0.423, 4.183], [7.025, 8.936, 1.201], [2.527, 6.074, 4.647], [9.024, 3.852, 8.609], [4.642, 8.099, 6.082]], "O": [[1.482, 0.746, 6.255], [8.363, 5.864, 9.327], [7.847, 3.373, 10.391], [1.006, 9.03, 1.704], [9.779, 1.916, 7.562], [6.281, 8.372, 7.673], [2.516, 4.05, 6.017], [8.038, 4.527, 4.423], [8.201, 0.521, 9.542], [4.808, 0.122, 8.385], [8.697, 2.534, 2.333], [5.725, 9.629, 10.363], [1.601, 6.429, 0.122], [9.897, 9.962, 7.118], [1.507, 6.832, 2.983], [6.927, 7.021, 1.815], [0.325, 4.303, 9.23], [5.875, 10.268, 2.344], [7.619, 3.62, 7.131], [4.018, 7.132, 1.441], [3.297, 9.695, 0.777], [6.136, 6.665, 4.849], [10.152, 1.99, 4.833], [1.845, 2.468, 3.873], [0.785, 3.638, 1.202], [7.842, 8.365, 9.81], [6.04, 9.356, 5.302], [4.892, 3.109, 8.318], [8.641, 10.16, 1.562], [10.549, 9.589, 10.107], [2.185, 2.356, 8.254], [0.915, 6.694, 5.888], [3.731, 4.936, 3.393], [5.341, 3.931, 5.64], [4.249, 7.466, 9.238], [0.436, 7.487, 8.314], [8.7, 10.032, 4.57], [9.656, 6.361, 0.969], [3.562, 6.417, 6.423], [2.71, 1.501, 0.66], [0.93, 9.25, 4.478], [5.127, 2.08, 3.129], [0.246, 1.515, 10.242], [4.279, 1.365, 5.845], [3.801, 7.8, 4.05], [10.692, 4.653, 3.403], [5.839, 5.691, 7.591], [9.217, 7.491, 3.725], [3.029, 9.291, 6.914], [8.434, 6.634, 6.341], [5.858, 1.617, 0.456], [2.195, 10.4, 9.165], [0.397, 0.742, 2.356], [2.748, 5.222, 8.645], [6.377, 4.366, 2.056], [3.416, 10.507, 3.202], [7.272, 0.494, 7.102], [3.502, 4.022, 0.124], [5.706, 5.595, 10.346], [7.146, 1.693, 4.87], [10.379, 4.525, 6.69]], "Sn": [[10.085, 0.341, 8.81], [1.766, 3.044, 10.147], [6.802, 10.035, 8.683], [3.539, 6.039, 10.499], [7.008, 5.214, 6.009], [3.87, 9.354, 9.543], [8.884, 0.799, 5.868], [0.982, 5.673, 7.764], [0.66, 5.619, 1.681], [7.081, 3.098, 3.422], [6.591, 6.872, 8.99], [2.775, 8.419, 2.469], [1.272, 10.662, 0.526], [4.41, 0.711, 1.533], [0.015, 2.672, 2.917], [3.081, 0.664, 7.443], [4.085, 4.657, 7.243]]}}, "run_times": ["melt and quench on the learned potential PET-MAD-S 1.6, 3 runs (96 to 99 atoms): 2,203 to 3,297 s each on 16 vCPUs (AMD EPYC, Intel Xeon).", "melt and quench on the learned potential PET-MAD-S 1.6, 2 runs (96 atoms): 10,281 to 11,883 s each on 4 vCPUs (AMD EPYC).", "r²SCAN response to a field in our DFT code, 4 runs (96 to 99 atoms): 30 to 33 s each on one H100."]}